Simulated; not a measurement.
{"formula": "CaLaPd2Al4", "space_group": "Amm2", "property": "electric field gradients and quadrupole couplings", "method": {"name": "r²SCAN", "program": "our DFT code", "known_error": "In our tests on 74 crystals, 83 quadrupole couplings of various elements lay typically 10% from the measured ones, and within 25% four times in five, though small ones can be far off."}, "notes": ["The gradients are for atoms at rest. Vzz is the tensor's principal value of largest size. A coupling is the size of eQVzz/h, for the isotope's tabulated quadrupole moment Q (Stone, IAEA, INDC(NDS)-0833, 2021). A site's number counts its element's sites in the structure's order."], "caution": "Some of these results are doubtful; see the notes after them.", "values": {"sites": {"Ca": {"Vzz_1e21_V_per_m2": -2.84, "asymmetry": 0.74, "isotope": "43Ca", "quadrupole_coupling_size_MHz": 2.81, "highest_NQR_line_MHz": 0.566}, "La": {"Vzz_1e21_V_per_m2": 13.2, "asymmetry": 0.73, "isotope": "139La", "quadrupole_coupling_size_MHz": 65.6, "highest_NQR_line_MHz": 13.3}, "Pd1": {"Vzz_1e21_V_per_m2": 4.71, "asymmetry": 0.8, "isotope": "105Pd", "quadrupole_coupling_size_MHz": 75.2, "highest_NQR_line_MHz": 20.6}, "Pd2": {"Vzz_1e21_V_per_m2": -4.52, "asymmetry": 0.98, "isotope": "105Pd", "quadrupole_coupling_size_MHz": 72.1, "highest_NQR_line_MHz": 19.1}, "Al1": {"Vzz_1e21_V_per_m2": 2.77, "asymmetry": 0.19, "Vzz_axis": "along c", "isotope": "27Al", "quadrupole_coupling_size_MHz": 9.83, "highest_NQR_line_MHz": 2.93}, "Al2": {"Vzz_1e21_V_per_m2": 1.87, "asymmetry": 0.14, "Vzz_axis": "at 71° to its shortest bond (to Pd)", "isotope": "27Al", "quadrupole_coupling_size_MHz": 6.64, "highest_NQR_line_MHz": 1.98}}}, "structure": {"cell": {"a": 7.231, "b": 4.236, "c": 10.919}, "sites": [["Ca", "2a", 0, 0, 0], ["La", "2b", 0.5, 0, 0.1093], ["Pd", "2a", 0, 0, 0.2718], ["Pd", "2b", 0.5, 0, 0.8352], ["Al", "4c", 0.1898, 0, 0.7243], ["Al", "4c", 0.3053, 0, 0.3884]], "relaxed_in": "r²SCAN", "starting_structure": "a calculated one from the Open Quantum Materials Database"}, "ground_state": {"method": "r²SCAN", "program": "our DFT code", "energy_above_hull_meV_per_atom": 19, "magnetic_order": "none"}, "notes_on_the_results": {"notes": ["By Löwdin's projections, Al1's p orbital along the axis of Vzz holds 0.72 electrons, and the two across it 0.80 each on average; Al2's p orbital along the axis of Vzz holds 0.74 electrons, and the two across it 0.79 each on average. These counts move charge from anions to cations, so they compare only between sites with like neighbours, and to about 0.03 electron. In our tests an imbalance of under 0.2 electron followed the gradient poorly.", "The gradient at Pd1 and Pd2 is what is left of large parts that cancel. In our repeats of gradients over 0.3 × 10²¹ V/m² that passed our other checks, our DFT code's and VASP's sizes differed by over a quarter at 3 of 36 sites of Pd and 12 of 55 of Pt.", "At Ca, La, Pd1 and Pd2, a coarser mesh of k-points may change the gradient by up to a quarter, or by 0.04 × 10²¹ V/m² where it is small.", "Where the asymmetry is near 1, Vzz's sign and axis say little."]}, "run_times": {"this_property": ["Our DFT code, r²SCAN single point with electric field gradients, 2 runs (8 atoms): 16 s (1,344 k-points) and 27 s (2,520 k-points) on 16 vCPUs (AMD EPYC).", "Our DFT code, r²SCAN single point (8 atoms, 540 k-points): 34 s on 4 vCPUs (AMD EPYC).", "Together these used 14 vCPU-minutes."]}}